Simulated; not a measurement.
{"formula": "CaRh6Bi4", "space_group": "P-6m2", "property": "Bader charges", "method": {"name": "r²SCAN, with Bader's analysis of the density", "program": "our DFT code", "known_error": "In our tests on over 100 crystals, our DFT code's and VASP's mean charges of an element differed by 0.01 e in the median, and by about 0.3 e at most, in perchlorates, where our DFT code's match a calculation with all the electrons."}, "notes": ["Sites are numbered by element in the order of the structure's list, and are given only where an element's atoms differ by 0.05 e or more.", "A Bader charge is not an oxidation state: in a salt it's usually smaller, and in an alloy it also counts how the atoms share the space.", "Our own script averages the atoms' charges, and gives any maximum of the density on a bond between two like atoms of a non-metal or metalloid to those atoms.", "Electrons between the atoms, as in an electride, count as an atom's unless the density has a maximum there.", "The values leave out spin–orbit coupling."], "structure": {"cell": {"a": 7.806, "c": 4.098}, "sites": [["Ca", "1a", 0, 0, 0], ["Rh", "3j", 0.5373, 0.4627, 0], ["Rh", "3k", 0.2028, 0.7972, 0.5], ["Bi", "1c", "1/3", "2/3", 0], ["Bi", "3k", 0.8122, 0.1878, 0.5]], "relaxed_in": "r²SCAN", "starting_structure": "a calculated one from the Alexandria database"}, "values": {"mean_charges_e": {"Ca": 1.41, "Rh": -0.42, "Bi": 0.28}, "charges_of_unlike_sites_e": {"Rh1": -0.34, "Rh2": -0.51, "Bi1": 0.51, "Bi2": 0.2}, "mean_basin_volumes_Å3": {"Ca": 14.3, "Rh": 19.2, "Bi": 21.7}}, "ground_state": {"method": "r²SCAN", "program": "our DFT code", "energy_above_hull_meV_per_atom": 79, "magnetic_order": "none"}, "run_times": {"this_property": ["Our DFT code, r²SCAN single point with Bader charges (11 atoms, 588 k-points): 54 s on 4 vCPUs (Intel Xeon)."]}}